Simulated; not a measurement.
{"formula": "Ta3GaC", "space_group": "Cmcm", "property": "plasma frequency and Fermi velocity", "method": {"name": "r²SCAN", "program": "The DFT code and BoltzTraP2 26.3.1", "known_error": "In our tests on 28 metals, its plasma frequencies missed the measured ones by 13% in the median and were mostly too high, most of all in the magnets Fe and FeSn, at 1.7 and 2.6 times the measured."}, "notes": ["BoltzTraP2 interpolated the bands from 684 irreducible k-points. The sums over the Fermi surface are at 300 K, without spin–orbit coupling. The plasma frequency is Drude's, unscreened. All electrons are taken to have one mean free path λ, which isn't calculated. Correlations that make electrons heavier are left out."], "values": {"plasma_frequency_eV": 3.39, "rms_fermi_velocity_1e5_m_per_s": 4.14, "resistivity_times_mean_free_path_1e-16_ohm_m2": 19.1, "lowest_plasma_frequency_eV": 2.7, "highest_plasma_frequency_eV": 3.89, "resistivity_times_mean_free_path_along_best_axis_1e-16_ohm_m2": 15.3, "resistivity_times_mean_free_path_along_worst_axis_1e-16_ohm_m2": 31.1}, "structure": {"cell": {"a": 3.227, "b": 10.804, "c": 8.364}, "sites": [["Ta", "4c", 0, 0.0491, 0.25], ["Ta", "8f", 0, 0.3664, 0.0503], ["Ga", "4c", 0, 0.7427, 0.25], ["C", "4a", 0, 0, 0]], "relaxed_in": "r²SCAN", "starting_structure": "a calculated one from the Alexandria database"}, "ground_state": {"method": "r²SCAN", "program": "dft", "energy_above_hull_meV_per_atom": 4, "magnetic_order": "none"}, "notes_on_the_results": {"notes": ["The plasma frequency is 3.89 eV along c, 3.47 along a and 2.70 along b, with a root mean square of 3.39.", "The resistivity times λ is 15.3 × 10⁻¹⁶ Ω m² along c, 16.8 along a and 31.1 along b, with a harmonic mean of 19.1."]}, "run_times": {"this_property": ["r²SCAN single point with band energies, 5 runs (10 atoms, 288 k-points): from 6 s (bands at 114 k-points) to 12 s (bands at 684 k-points) on 16 vCPUs (AMD EPYC), summing to 45 s.", "BoltzTraP2, band interpolation and Boltzmann transport, 3 runs (10 atoms, 7 bands): from 4 s (114 irreducible k-points) to 6 s (684 irreducible k-points) on 4 vCPUs (Intel Xeon), summing to 15 s.", "Together these used 13 vCPU-minutes."]}}